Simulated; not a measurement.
{"formula": "FeAu2InO6", "space_group": "C2/c", "property": "magnetocrystalline anisotropy and orbital moments", "method": {"name": "r²SCAN with spin–orbit coupling, in the projected form, by second variation", "program": "dft", "known_error": "On insulators with first-row d³ or high-spin d⁵ ions in our tests, it missed the measured anisotropy by up to 0.35 meV per magnetic atom. On eight of those in the DFT code, second variation missed by up to 0.13 meV, which was half of that crystal's measured value, and gave the wrong sign for one with a tiny anisotropy. r²SCAN has no unique form for spins that can tilt. On 60 random magnets with small cells, in the DFT code but with older PAW data and coarser k-meshes, the spin–orbit part in its multicollinear form, which we trust less, differed from the projected form's by a median of 21%, and had the other sign for 6. In the projected form, second variation came within 10% of self-consistent runs for 56 of the 58 of those that had both."}, "notes": ["With so heavy an element, second variation can be a third off a self-consistent result.", "The anisotropy is for 0 K, and includes the dipolar energy. We haven't tested the orbital moments against measurements.", "An element's sites are numbered as they come in the structure.", "The remaining notes are on the crystal's structure and ground state.", "In our tests on oxides, the gap in r²SCAN with a U missed measured ones by 0.5 eV on average, and was about as often too wide as too narrow.", "r²SCAN+U can choose the wrong magnetic order, or give one to a crystal that really has none."], "caution": "Some of these results are doubtful; see the notes after them.", "structure": {"cell": {"a": 12.034, "b": 7.229, "c": 5.815, "beta": 106.51}, "sites": [["Fe", "4e", 0, 0.1124, 0.25], ["Au", "8f", 0.2466, 0.3712, 0.2557], ["In", "4e", 0, 0.6308, 0.25], ["O", "8f", 0.0743, 0.3303, 0.131], ["O", "8f", 0.0858, 0.0784, 0.6153], ["O", "8f", 0.185, 0.3769, 0.7635]], "relaxed_in": "r²SCAN+U (U = 2.5 eV on Fe)", "starting_structure": "a calculated one from the Alexandria database"}, "values": {"anisotropy_constant_MJ_per_m3": 0.25, "anisotropy_energy_meV_per_magnetic_atom": 0.19, "easy_axis": "[4 0 −1]", "hard_axis": "b", "direction_is_clear_of_the_known_error": false, "orbital_moments_μB": {"spins along [4 0 −1]": {"Fe": 0.026, "O1": 0.001, "O2": 0.0}, "spins along [0.19 0 1]": {"Fe": 0.02, "O1": 0.003, "O2": 0.004}}}, "ground_state": {"method": "r²SCAN+U", "program": "dft", "energy_above_hull_meV_per_atom": 70, "magnetic_order": "antiferromagnetic"}, "notes_on_the_results": {"notes": ["In the calculated order, spins are opposed in all of the Fe–Fe pairs at 3.33 Å. The real crystal's pattern can be another.", "Spin–orbit coupling is added to the collinear state by second variation. In r²SCAN the spin moments within atomic spheres are Fe ±3.88, O1 ±0.08 μB. This calculation leaves out the U, so its moments and gap differ from the ground state's. Without spin–orbit coupling, and on a rough k-mesh, the gap is about 0.9 eV.", "The easiest direction comes out as [4 0 −1]. Spins along [0.19 0 1] cost 0.187 meV per magnetic atom more, and along b, the hardest, 0.638. The barrier between the first two is K = 0.247 MJ/m³. In our tests on insulators semilocal functionals have missed by as much as this K, so which direction is easiest is in some doubt.", "In meV per magnetic atom, the energy along [0.19 0 1] less that along [4 0 −1] is made of +0.147 from spin–orbit coupling in second variation and +0.040 from the dipolar fields between the atoms (without a sample's shape). Half the change in each element's spin–orbit energy is Fe −0.108, Au +0.270, In −0.015, O +0.031. That splits what two elements cause together equally between them, and would add up to the first part if second order were exact.", "Orbital moments are means over a site's atoms, projected on orthogonalised (Löwdin) atomic orbitals, in second variation, and positive where parallel to the atom's spin.", "The dipolar part is summed over the spin density of the run without spin–orbit coupling. It leaves out each atom's field on itself, taking an atom to be all the points that lie nearest to it. With touching spheres as the atoms, it would be +0.044 meV per magnetic atom, in place of +0.040.", "In its projected form, r²SCAN sees the spin density only along the direction that is being tested, so a tilt of the spins away from that direction has no exchange field.", "The finest k-mesh has 512 points, with a smearing of 0.05 eV. The directions are compared by their free energies at that smearing. The PAW data and the cutoff, of 594 eV, are the defaults of the DFT code."]}, "run_times": {"this_property": ["r²SCAN single point, 2 runs (20 atoms, spin-polarised): 50 s (48 k-points) and 59 s (64 k-points) on 4 vCPUs (Intel Xeon).", "NumPy and SciPy, dipolar sum over the spin density: 20 s on 4 vCPUs (Intel Xeon).", "r²SCAN single point with force-theorem magnetic anisotropy, continued from the converged state, 2 runs (20 atoms, 64 k-points, spin-polarised): 2.6 min and 9.4 min (512-point k-mesh for the non-self-consistent bands) on 4 vCPUs (Intel Xeon).", "Together these used 57 vCPU-minutes."]}}